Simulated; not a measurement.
{"title": "Dissociative adsorption, on bare Si(100), with buckled dimers (p(2×2)): Ta(NMe₂)₅ dissociates at its bond to NMe₂", "sort": "dissociative adsorption", "process": "Steps of this sort occur in chemical vapour and atomic layer deposition. These molecules and this surface are one of many combinations that were calculated for comparison, and need not be a working process.", "equation": "Ta(NMe₂)₅ → Ta(NMe₂)₄* + NMe₂*", "notation": "A star marks what is bound to the surface. NMe₂ is dimethylamido.", "surface": "bare Si(100), with buckled dimers (p(2×2))", "molecules": ["Ta(NMe₂)₅, pentakis(dimethylamido)tantalum (PDMAT)"], "series": [{"series": "on several surfaces: Ta(NMe₂)₅ dissociates at its bond to NMe₂", "what_changes": "the surface", "here": "bare Si(100), with buckled dimers (p(2×2))"}, {"series": "on bare Si(100), with buckled dimers (p(2×2)): TaL₅ dissociates at its bond to L", "what_changes": "the ligand L", "here": "NMe₂"}], "method": {"slab": "The slab was cut from the bulk crystal, with 7 atomic layers and an H-capped back. The lowest 2 layers and their H are held. The cell has r²SCAN+rVV10's own lattice constants. The p(2×2) buckling stands in for the real face's closely related c(4×2). For this record DFT relaxed all but the 32 held atoms of the slab's 72 (Si₅₆H₁₆), in a periodic cell of 10.87 by 10.87 Å at 90° (1.18 nm²) that is 30 Å high. Any DFT that went into making the slab beforehand, as for its lattice constants, was done in our DFT code, another plane-wave PAW code.", "dft": "Plane-wave PAW DFT in VASP 6.6.1, with a cutoff of 500 eV, a 2×2 mesh of k-points shifted from Γ by 0.5 and 0.5 of a step, Gaussian smearing of 0.01 eV and a dipole correction. Each gas is one molecule in a box, at the same cutoff. The PAW datasets are VASP's C_GW_new, H_GW, N_GW_new, Si and Ta_sv_GW, whose projectors are applied in real space on slabs. Structures were converged on r²SCAN+rVV10's own forces, to 0.03 eV/Å unless a doubt says otherwise, by our optimiser, in which a learned potential only chooses the next point. Each energy is then a single point from a fresh start, with its total moment held at a whole number. Where a closed shell on a slab had orbitals that polarise easily, or a narrow gap, a start with opposed moments was tried too, and a triplet if that won, if the gap was narrow or, in r²SCAN+rVV10, if one atom had filled and empty levels close together. A molecule with a small gap was tried at other total moments. Other methods began from r²SCAN+rVV10's moments, and on a slab kept an open shell's total. The lowest state is given, and that search can miss a lower one. The values in HSE06-D3(BJ), rev-vdW-DF2 and RPBE are such single points on r²SCAN+rVV10's structures, and not those methods' own minima or saddles. RPBE has no dispersion term, so can put a state that dispersion binds, as it does a large adsorbed molecule, far too high. Short launches in RPBE start each run, seed its spins, and print the charges of r²SCAN+rVV10's orbitals, which they then hold still. Their energies and forces, of which VASP can warn, aren't used.", "search": "Paths were searched with the potential PET-MAD (PET-MAD-S 1.6, learned from r²SCAN without spin), with D3(BJ) added. From 8 choices of reacting atoms it relaxed 316 poses with the bonds half made, tried to climb from 49 of them to saddles, and drove the bonds from 30 other starts, and found 4 paths, repeats included. The choices were of these sorts: with the molecule's Ta brought to a Si atom bonded to three Si, and its N to a Si atom bonded to three Si, across the bond between those; with the molecule's Ta brought to a Si atom bonded to three Si, and its N to a Si atom bonded to three Si. A second learned potential made 170 further searches for saddles and relaxed 200 poses of the adsorbed gas. The path that is given began as the second potential's proposal. 5 of the lowest paths were then tried in DFT. The record gives one that runs downhill from the gas if there is one, and otherwise the lowest, preferring those without side reactions. Each saddle has a negative curvature in DFT, and was followed down on both sides. A lower path, or another reaction altogether, may exist. Any barrier between the gas and the path's start wasn't searched for in DFT.", "zero_point_terms": "They are harmonic, from the vibrations of 15 atoms at and around the reacting bonds, with all the others held. Each is for r²SCAN+rVV10's own states, and needn't suit a method whose value is between others. None is given for a value whose free molecule isn't wholly among those atoms. DFT's are from central differences of 0.03 Å, which soften the turning of an X–H, so that a free H₂'s or HF's reads up to about 200i cm⁻¹. "}, "known_errors": ["This sort of step missed our check against measurements. Against 2 measured activation energies of water's and methanol's sticking on Si(001), with zero-point terms added, r²SCAN+rVV10 was off by 0.45 eV on average (123% of their mean size), and too low in each. On the same structures the error was 0.27 eV (74%) in HSE06-D3(BJ), 0.33 eV (92%) in rev-vdW-DF2, 0.15 eV (40%) in RPBE. An apparent activation energy of sticking is only a rough measure of the saddle's energy from the gas. No precursor was checked. These checks, and any counts of repeated searches, are from calculations in our DFT code, another code. On our DFT code's structures for 81 cases, VASP's barriers and energies differed from that code's by a mean 0.016 eV in r²SCAN+rVV10 (1.4% of their mean size), by 0.009 eV or less in HSE06-D3(BJ) and RPBE (under 1%), and by 0.031 eV in rev-vdW-DF2 (3%). In the 38 quickest of 64 cases that were repeated whole, r²SCAN+rVV10's values differed by a median 0.013 eV (1%). But three of those searches ended with another path or site, and had values up to fourfold, or 1.5 eV, apart.", "In 97 random steps of this kind, searched with one potential, a second search with twice the tries found a path more than 0.1 eV lower, or one with no barrier, in 16, where barriers averaged 0.9 eV. Three slower ones hadn't ended, and neither search can find a mechanism that wasn't among its routes.", "In our DFT code, a finer k-mesh moved barriers and reaction energies by under 0.01 eV on average (under 1%), and by 0.17 eV at most.", "Energies are electronic ones, extrapolated to no smearing, with no zero-point, thermal or entropy terms and no spin–orbit coupling. They hold for this slab and coverage, and the slab's size wasn't varied for this case."], "doubts": ["Some of these results are doubtful; see the notes after them."], "reacting_bonds": {"site_and_mechanism": "with the molecule's Ta brought to a Si atom bonded to three Si, and its N to a Si atom bonded to three Si", "bonds_to_form": ["Ta73–Si50", "N75–Si49"], "bonds_to_break": ["Ta73–N75"]}, "outcome": "One saddle was found on the path.", "values": [{"quantity": "barrier", "definition": "The energy of the saddle less that of the path's start.", "eV": {"r²SCAN+rVV10": 0.39, "HSE06-D3(BJ)": 0.35, "rev-vdW-DF2": 0.36, "RPBE": 0.61}, "agreement": "The slab's 3 methods with dispersion span 0.04 eV, or 10% of r²SCAN+rVV10's value.", "zero_point_term_to_add_eV": {"r²SCAN+rVV10": -0.02}}, {"quantity": "saddle's energy from the gas", "definition": "The energy of the saddle less that of the reactants apart. It's negative where the saddle lies below the gas's level.", "eV": {"r²SCAN+rVV10": -1.13, "HSE06-D3(BJ)": -1.17, "rev-vdW-DF2": -1.09, "RPBE": 1.23}, "agreement": "The slab's 3 methods with dispersion agree on the sign, and span 0.08 eV, or 7% of r²SCAN+rVV10's value. RPBE, without dispersion, has the opposite sign to r²SCAN+rVV10."}, {"quantity": "reverse barrier", "definition": "The energy of the saddle less that of the path's end.", "eV": {"r²SCAN+rVV10": 1.67, "HSE06-D3(BJ)": 1.93, "rev-vdW-DF2": 1.55, "RPBE": 1.71}, "agreement": "The slab's 3 methods with dispersion span 0.38 eV, or 23% of r²SCAN+rVV10's value.", "zero_point_term_to_add_eV": {"r²SCAN+rVV10": -0.06}}, {"quantity": "largest rise", "definition": "Each method's own largest rise from one state to a later one, between the reactants and the products, among the states that it calculated. In r²SCAN+rVV10 it's from the path's start to the saddle.", "eV": {"r²SCAN+rVV10": 0.39, "HSE06-D3(BJ)": 0.35, "rev-vdW-DF2": 0.36, "RPBE": 1.23}, "agreement": "The slab's 3 methods with dispersion span 0.04 eV, or 10% of r²SCAN+rVV10's value.", "zero_point_term_to_add_eV": {"r²SCAN+rVV10": -0.02}}, {"quantity": "adsorption energy", "definition": "The energy of the path's start less that of the reactants apart. It's negative where the gas binds, before it reacts. Only places near the reacting sites were searched.", "eV": {"r²SCAN+rVV10": -1.52, "HSE06-D3(BJ)": -1.52, "rev-vdW-DF2": -1.44, "RPBE": 0.62}, "agreement": "The slab's 3 methods with dispersion agree on the sign, and span 0.08 eV, or 5% of r²SCAN+rVV10's value. RPBE, without dispersion, has the opposite sign to r²SCAN+rVV10."}, {"quantity": "reaction energy", "definition": "The energy of the path's end less that of the reactants apart. It's negative where the step releases energy. The product is the minimum in which this path ends, and may not be the lowest.", "eV": {"r²SCAN+rVV10": -2.8, "HSE06-D3(BJ)": -3.09, "rev-vdW-DF2": -2.63, "RPBE": -0.49}, "agreement": "The slab's 3 methods with dispersion agree on the sign, and span 0.46 eV, or 16% of r²SCAN+rVV10's value. RPBE, without dispersion, has the same sign as r²SCAN+rVV10."}, {"quantity": "reaction energy to the lowest product found"}], "notes": ["No rate is given, since the barrier or the vibrations that were calculated don't support one.", "HSE06-D3(BJ)'s exact exchange is on VASP's coarser grid (PRECFOCK = Fast). "], "states": {"about": "All of these are r²SCAN+rVV10's, unless a key names another method. An atom's number is its place in the cell, and a bonded neighbour is any atom within about 1.3 times the sum of the covalent radii, which at a saddle can be a mere contact. Energies count from the surface before the step, with any arriving gas far away. An imaginary wavenumber is from DFT's curvature along a direction that the optimiser's model gave, so its size is roughly a lower limit. A slab's gap and edges are those of the whole thin slab at its k-points, surface states and underside included, so they aren't the material's own. Those points omit Γ, so they can overstate even the slab's gap, and serve only to compare states. Where a molecule has no bound empty level, its LUMO is a state of its box. The dipole is the whole cell's, and is positive where its positive end is on top. Bader's charges are left out where their basins were doubtful, and on a slab with covalent bonds between like atoms, where their signs can mislead. Hirshfeld's are on another scale, and are usually several times smaller. ", "in_order": [{"state": "the surface before the step", "is": "a minimum", "bonded_neighbours_Å": {"Si49": "Si48 2.33, Si41 2.33, Si52 2.34", "Si50": "Si53 2.34, Si42 2.38, Si41 2.38"}, "hirshfeld_charges_e": {"Si49": 0.1, "Si50": -0.08}, "gap_eV": {"r²SCAN+rVV10": 0.45, "HSE06-D3(BJ)": 0.8}, "band_edges_from_the_vacuum_eV": {"r²SCAN+rVV10": {"highest_filled": -5.35, "lowest_empty": -4.91}, "HSE06-D3(BJ)": {"highest_filled": -5.5, "lowest_empty": -4.7}}, "dipole_e_Å": -0.22}, {"state": "the arriving gas", "is": "a molecule of TaC₁₀H₃₀N₅", "lengths_Å": {"Ta73–N75": 2.03}, "bonded_neighbours_Å": {"Ta73": "N102 1.99, N75 2.03, N111 2.03, N84 2.04, N93 2.04", "N75": "C76 1.44, C74 1.45, Ta73 2.03"}, "hirshfeld_charges_e": {"N75": -0.23}, "homo_lumo_gap_eV": {"r²SCAN+rVV10": 3.61, "HSE06-D3(BJ)": 4.43}}, {"state": "the path's start", "is": "a minimum", "energy_eV": -1.52, "lengths_Å": {"Ta73–Si50": 3.05, "N75–Si49": 3.86, "Ta73–N75": 2.08}, "bonded_neighbours_Å": {"Si49": "Si48 2.34, Si41 2.34, Si52 2.37", "Si50": "Si53 2.38, Si41 2.40, Si42 2.40, Ta73 3.05", "Ta73": "N102 2.01, N93 2.03, N75 2.08, N84 2.10, N111 2.10, Si50 3.05", "N75": "C74 1.41, C76 1.46, Ta73 2.08"}, "hirshfeld_charges_e": {"Si49": 0.1, "Si50": -0.07, "N75": -0.21}, "gap_eV": {"r²SCAN+rVV10": 0.78, "HSE06-D3(BJ)": 1.15}, "dipole_e_Å": 0.74}, {"state": "the saddle", "is": "a saddle", "energy_eV": -1.13, "lengths_Å": {"N75–Si49": 2.96, "Ta73–N75": 2.17}, "angles_deg": {"N75–Ta73–Si50": 80, "Ta73–N75–Si49": 132}, "bonded_neighbours_Å": {"Si49": "Si41 2.33, Si52 2.36, Si48 2.37", "N75": "C76 1.46, C74 1.47, Ta73 2.17"}, "hirshfeld_charges_e": {"Si49": 0.13, "Si50": -0.07, "N75": -0.23}, "gap_eV": {"r²SCAN+rVV10": 0.7, "HSE06-D3(BJ)": 1.08}, "dipole_e_Å": 0.7, "other_bonds_since_the_reactants": "Si53–H91 formed"}, {"state": "the path's end", "is": "a minimum", "energy_eV": -2.8, "lengths_Å": {"Ta73–Si50": 2.78, "N75–Si49": 1.74, "Ta73–N75": 4.96}, "bonded_neighbours_Å": {"Si49": "N75 1.74, Si48 2.38, Si41 2.41, Si52 2.45", "Si50": "Si53 2.36, Si42 2.40, Si41 2.41, Ta73 2.78", "Ta73": "N111 1.97, N102 2.00, N93 2.01, N84 2.02, Si50 2.78", "N75": "C76 1.45, C74 1.45, Si49 1.74"}, "hirshfeld_charges_e": {"Si49": 0.13, "Si50": -0.08, "N75": -0.17}, "gap_eV": {"r²SCAN+rVV10": 0.53, "HSE06-D3(BJ)": 0.87}, "dipole_e_Å": 0.79}]}, "structures": {"about": "Positions in Å of the reacting groups and the atoms that hold them, with the vacuum along +z. The slab is periodic in its plane, so two bonded atoms may be printed a cell apart. The minima and saddles are r²SCAN+rVV10's.", "the path's start": "Si41 4.24 6.77 13.71; Si42 6.81 9.36 13.74; Si48 1.37 3.93 13.78; Si49 3.41 4.76 14.58; Si50 5.87 7.71 15.20; Si52 5.02 3.14 15.21; Si53 7.51 6.08 14.62; Ta73 5.46 8.03 18.21; C74 3.02 6.37 17.09; N75 4.12 6.45 17.97; C76 4.13 5.31 18.88; H77 2.07 6.14 17.60; H78 2.91 7.24 16.45; H79 3.13 5.46 16.38; H80 5.02 5.33 19.51; H81 4.13 4.36 18.32; H82 3.24 5.32 19.53; C83 8.35 7.01 18.90; N84 7.08 6.69 18.26; C85 7.18 5.49 17.52; H86 8.66 6.20 19.57; H87 8.27 7.93 19.47; H88 9.15 7.14 18.15; H89 6.22 5.09 17.20; H90 7.78 4.71 18.02; H91 7.79 5.65 16.53; C92 2.60 9.17 18.33; N93 3.96 9.34 17.82; C94 4.00 10.48 16.94; H95 2.54 8.33 19.02; H96 1.88 9.02 17.52; H97 2.28 10.08 18.86; H98 3.71 11.41 17.45; H99 3.27 10.34 16.11; H100 4.98 10.61 16.49; C101 6.01 7.20 21.16; N102 5.37 8.10 20.21; C103 4.64 9.11 20.97; H104 6.55 6.41 20.64; H105 5.26 6.74 21.82; H106 6.72 7.74 21.80; H107 5.33 9.68 21.62; H108 4.14 9.82 20.30; H109 3.88 8.65 21.62; C110 6.59 10.92 18.66; N111 6.78 9.65 17.98; C112 8.00 9.62 17.30; H113 5.62 10.96 19.14; H114 7.37 11.08 19.42; H115 6.65 11.76 17.95; H116 8.02 10.35 16.39; H117 8.87 9.98 17.89; H118 8.23 8.64 16.88", "the saddle": "Si41 4.22 6.77 13.68; Si42 6.80 9.38 13.75; Si48 1.43 3.95 13.81; Si49 3.50 4.77 14.64; Si50 5.82 7.69 15.14; Si52 5.05 3.08 15.19; Si53 7.50 6.05 14.69; Ta73 4.99 7.76 17.96; C74 2.32 6.72 16.74; N75 3.63 6.24 17.21; C76 3.41 5.04 18.02; H77 1.69 7.07 17.57; H78 2.44 7.55 16.04; H79 1.75 5.93 16.24; H80 4.35 4.54 18.24; H81 2.78 4.32 17.49; H82 2.91 5.28 18.97; C83 7.63 6.55 19.17; N84 6.57 6.34 18.18; C85 6.85 5.29 17.34; H86 7.75 5.66 19.80; H87 7.39 7.40 19.81; H88 8.60 6.74 18.69; H89 5.99 4.92 16.79; H90 7.42 4.46 17.78; H91 7.63 5.62 16.44; C92 2.34 9.35 18.45; N93 3.63 9.26 17.78; C94 3.80 10.41 16.92; H95 2.19 8.51 19.13; H96 1.52 9.36 17.72; H97 2.27 10.29 19.02; H98 3.66 11.36 17.46; H99 3.01 10.39 16.13; H100 4.76 10.41 16.42; C101 4.81 6.26 20.69; N102 4.62 7.48 19.92; C103 4.37 8.58 20.84; H104 5.10 5.43 20.06; H105 3.89 5.99 21.23; H106 5.59 6.41 21.45; H107 5.25 8.76 21.48; H108 4.14 9.50 20.31; H109 3.53 8.34 21.51; C110 6.27 10.55 18.70; N111 6.42 9.25 18.07; C112 7.74 9.20 17.49; H113 5.27 10.67 19.11; H114 6.99 10.66 19.52; H115 6.45 11.36 17.99; H116 7.86 10.00 16.72; H117 8.53 9.38 18.23; H118 7.94 8.25 16.99", "the path's end": "Si41 4.15 6.70 13.88; Si42 6.79 9.39 13.75; Si48 1.44 3.95 13.75; Si49 3.24 4.81 15.05; Si50 5.98 7.61 15.14; Si52 5.00 3.12 15.22; Si53 7.55 6.01 14.40; Ta73 6.10 8.43 17.79; C74 1.26 5.48 16.90; N75 2.63 5.08 16.66; C76 3.29 4.66 17.88; H77 1.20 6.32 17.61; H78 0.78 5.82 15.97; H79 0.66 4.65 17.31; H80 4.34 4.42 17.69; H81 2.81 3.77 18.32; H82 3.26 5.46 18.64; C83 8.64 7.67 19.00; N84 7.73 7.24 17.93; C85 8.18 5.97 17.43; H86 8.70 6.92 19.79; H87 8.30 8.61 19.46; H88 9.65 7.84 18.60; H89 7.43 5.51 16.79; H90 8.36 5.25 18.26; H91 9.13 6.06 16.89; C92 3.02 8.31 17.35; N93 4.26 9.06 17.28; C94 4.11 10.14 16.33; H95 3.12 7.48 18.05; H96 2.75 7.89 16.37; H97 2.19 8.96 17.66; H98 3.29 10.81 16.64; H99 3.86 9.76 15.33; H100 5.01 10.75 16.24; C101 5.75 6.43 20.14; N102 5.34 7.66 19.47; C103 4.36 8.35 20.29; H104 6.44 5.86 19.53; H105 4.87 5.80 20.35; H106 6.22 6.65 21.11; H107 4.79 8.62 21.27; H108 4.01 9.26 19.80; H109 3.48 7.71 20.48; C110 6.08 11.37 18.62; N111 6.82 10.26 18.02; C112 8.17 10.66 17.66; H113 5.06 11.07 18.86; H114 6.58 11.71 19.54; H115 6.04 12.21 17.92; H116 8.14 11.43 16.87; H117 8.70 11.09 18.52; H118 8.75 9.81 17.29"}, "notes_on_the_results": {"doubts": ["Off the path, the search met a minimum at -1.96 eV in r²SCAN+rVV10, in which bonds have already changed (Si49–N84 formed, and Ta73–N84 parted). So there may be an easier way, and no value counts from it.", "Another proposed path, which might be lower, came to nothing in DFT. It reacted in another way first."]}, "run_times": ["search for the step's paths with the learned potential PET-MAD and D3(BJ), 2 runs (118 atoms): 6,004 to 9,655 s each on 16 vCPUs (AMD EPYC, Intel Xeon).", "first guesses at the step's saddles with the learned potential PET-MAD and D3(BJ), 2 runs (118 atoms): 514 to 727 s each on 16 vCPUs (AMD EPYC, Intel Xeon).", "searches for saddles and their ends with a learned potential, and not DFT, 6 runs (118 atoms): 26 to 651 s each on one shared H100.", "turning groups about their bonds, with no energies, 2 runs: 3 s each on 4 vCPUs (AMD EPYC, Intel Xeon).", "relaxations with a learned potential, and not DFT, 3 runs (118 atoms): 29 to 89 s each on one shared H100.", "checks of the proposed structures with the learned potential PET-MAD and D3(BJ), 3 runs (118 atoms): 26 to 404 s each on 8 vCPUs (AMD EPYC, Intel Xeon).", "r²SCAN+rVV10 relaxation in VASP, with the learned potential PET-MAD choosing the steps, 13 runs (72 to 118 atoms): 471 to 5,029 s each on 32 vCPUs (AMD EPYC, Intel Xeon).", "r²SCAN+rVV10 single point in VASP, after a rough start in RPBE, 16 runs (72 to 118 atoms): 821 to 3,277 s each on 32 vCPUs (AMD EPYC, Intel Xeon).", "r²SCAN+rVV10 relaxation of a molecule in VASP, with the learned potential PET-MAD choosing the steps (46 atoms): 4,478 s on 8 vCPUs (AMD EPYC).", "r²SCAN+rVV10 single point of a molecule in VASP, after a rough start in RPBE (46 atoms): 8,019 s on 8 vCPUs (AMD EPYC).", "r²SCAN+rVV10 search for saddles and their ends in VASP, with the learned potential PET-MAD choosing the steps, 2 runs (118 atoms): 34,019 to 86,421 s each on 32 vCPUs (AMD EPYC).", "search for the lowest product with the learned potential PET-MAD and D3(BJ) (118 atoms): 477 s on 16 vCPUs (Intel Xeon).", "rev-vdW-DF2 single point of a molecule in VASP, after a rough start in RPBE (46 atoms): 3,005 s on 8 vCPUs (AMD EPYC).", "RPBE single point of a molecule in VASP, after a rough start in RPBE (46 atoms): 2,698 s on 8 vCPUs (Intel Xeon).", "HSE06-D3(BJ) single point of a molecule in VASP, after a rough start in RPBE (46 atoms): 326 s on 8 vCPUs (AMD EPYC).", "rev-vdW-DF2 single point in VASP, after a rough start in RPBE, 8 runs (72 to 118 atoms): 810 to 2,204 s each on 16 vCPUs (AMD EPYC, Intel Xeon).", "RPBE single point in VASP, after a rough start in RPBE, 8 runs (72 to 118 atoms): 591 to 1,518 s each on 16 vCPUs (AMD EPYC, Intel Xeon).", "HSE06-D3(BJ) single point in VASP, after a rough start in RPBE, 8 runs (72 to 118 atoms): 1,378 to 27,139 s each on 32 vCPUs (AMD EPYC, Intel Xeon).", "r²SCAN+rVV10 force constants by finite differences in VASP, 8 runs (72 to 118 atoms): 2,563 to 14,532 s each on 32 vCPUs (AMD EPYC, Intel Xeon).", "r²SCAN+rVV10 force constants by finite differences in VASP, 2 runs (46 atoms): 4,640 to 12,909 s each on 8 vCPUs (AMD EPYC, Intel Xeon)."]}